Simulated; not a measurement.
{"material": "amorphous Ta₅₈Pb₄₂ oxide", "nominal_atomic_percent": {"O": 65.16, "Pb": 14.63, "Ta": 20.21}, "how_its_cells_were_made": "The learned potential PET-MAD-S 1.6 cooled 6 melts of about 99 atoms (starting temperature 4300 to 4400 K) at 94 to 98 K/ps, with its pressure corrected to DFT's, to 45% of their starting temperature, and then to 300 K in a few ps. VASP, in r²SCAN+rVV10 without spin, then relaxed each glass's atoms and volume at 0 K. Springs kept the hot anions from pairing. So fast a quench leaves more disorder than a real glass has, and the composition may really crystallise or unmix.", "cell": "Number 2 of 6. One cell's values scatter about the glass's.", "atoms_in_the_cell": {"O": 64, "Pb": 14, "Ta": 20}, "structure": {"method": "A learned potential's quench, last relaxed in r²SCAN+rVV10 by our DFT code.", "cubic_cell_side_angstrom": 11.668, "positions_angstrom": {"O": [[11.51, 5.2, 7.52], [7.37, 2.54, 9.16], [0.98, 7.39, 9.34], [1.62, 4.88, 3.02], [8.21, 7.13, 1.16], [4.78, 10.62, 10.41], [4.73, 8.56, 8.72], [11.17, 5.0, 1.16], [9.42, 7.57, 8.59], [6.61, 10.69, 8.01], [2.19, 9.55, 10.59], [5.46, 9.06, 3.28], [0.11, 6.75, 3.47], [3.71, 1.76, 4.96], [3.65, 6.21, 4.39], [2.73, 1.67, 10.76], [2.8, 7.32, 1.85], [9.77, 11.41, 0.61], [11.14, 9.69, 9.34], [7.7, 8.1, 3.92], [5.86, 7.81, 6.06], [10.62, 2.53, 7.08], [4.51, 4.22, 6.28], [5.84, 0.13, 0.99], [7.83, 10.27, 5.68], [9.49, 5.75, 3.28], [3.03, 6.56, 7.76], [1.5, 5.02, 11.21], [7.79, 9.77, 1.68], [9.69, 3.1, 10.2], [10.71, 5.79, 10.12], [2.03, 9.44, 7.97], [10.25, 3.16, 2.91], [8.26, 1.49, 11.42], [11.4, 10.56, 6.25], [1.49, 0.43, 8.47], [8.38, 0.94, 7.22], [7.06, 5.21, 10.14], [3.89, 2.62, 8.69], [2.1, 2.74, 7.06], [5.49, 8.23, 0.68], [7.92, 1.16, 2.32], [11.45, 4.29, 4.97], [5.38, 10.81, 5.38], [8.63, 4.39, 0.6], [7.11, 1.41, 4.78], [7.48, 10.55, 10.75], [6.35, 6.2, 2.49], [7.16, 8.12, 9.78], [2.29, 10.88, 5.57], [7.39, 3.76, 2.95], [1.79, 8.31, 4.71], [0.4, 0.08, 11.03], [9.41, 6.22, 6.05], [8.78, 3.48, 5.2], [3.25, 7.16, 10.69], [11.41, 2.43, 0.31], [8.9, 4.2, 7.88], [0.62, 3.21, 9.54], [0.03, 7.92, 6.82], [9.93, 0.91, 4.47], [5.49, 1.34, 7.12], [6.09, 3.09, 0.08], [10.05, 0.74, 9.28]], "Pb": [[1.99, 5.09, 6.33], [5.34, 1.36, 10.01], [4.02, 10.0, 0.7], [0.2, 1.2, 5.62], [9.07, 8.39, 10.93], [10.03, 7.83, 4.6], [1.09, 7.25, 0.01], [1.58, 1.29, 0.89], [4.48, 6.1, 0.49], [5.76, 5.69, 4.98], [9.52, 10.28, 7.67], [3.7, 11.42, 4.05], [5.79, 2.21, 2.23], [7.38, 6.39, 8.24]], "Ta": [[9.18, 2.31, 8.34], [10.18, 1.17, 11.13], [2.15, 6.76, 3.48], [11.48, 4.34, 11.02], [6.42, 9.14, 4.97], [11.35, 4.82, 3.05], [7.63, 3.6, 10.79], [6.81, 8.18, 2.08], [9.99, 4.46, 6.26], [1.27, 9.45, 6.19], [8.09, 5.32, 2.12], [8.83, 2.16, 3.76], [2.98, 7.9, 8.96], [1.02, 10.59, 9.63], [7.7, 11.49, 0.79], [4.04, 2.51, 6.62], [2.03, 2.16, 9.03], [11.16, 6.86, 8.33], [6.13, 9.71, 9.47], [6.84, 0.3, 6.23]]}}, "density": {"method": "The volume that VASP's r²SCAN+rVV10 gave after the learned potential's quench.", "known_error": "It was 4% from the measured density (root mean square) in 45 oxide glasses and dense films.", "g_per_cm3": 7.89}, "thermal_conductivity": {"method": "Calculated by the harmonic theory of Allen and Feldman, in r²SCAN+rVV10 without spin, by our plane-wave PAW DFT code. That relaxed the cell's atoms again at its volume, to 0.003 eV/Å, and found its force constants by perturbation theory, at 500 eV and Γ. They were interpolated to 4×4×4 wavevectors, with the long-ranged forces of the Born charges. A mode's diffusivity sums its couplings to the others by the heat flux, and we gave that sum's delta function a Gaussian's standard deviation of 0.93 meV, which is four spacings of the lower half of the modes. The modes have Bose–Einstein statistics, and the structure is frozen at every temperature. Anharmonicity, the long free paths of sound waves, any electrons' heat and a film's interfaces are left out.", "known_error": "It usually reads low, and it failed its check on films. For about 55 bulk oxide glasses at room temperature, it gave a median 0.8 of the measured value, and 0.65 to 1.1 for eight in ten. About a quarter of those were measured as diffusivities, which we multiplied by our own heat capacities. For 19 oxide and nitride films the median was 0.8 too, but that range was 0.5 to 1.6, and it predicted the changes between one laboratory's films no better than assuming none. In–Zn and In–Ga–Zn oxides read 0.45 to 0.75, and no oxide of Hf or Zr could be checked. Other temperatures are nearly unchecked, and the cold values can be much lower still, as Si₃N₄'s was at 100 K.", "at_300_k_w_per_m_k": 0.476, "along_x_y_and_z_at_300_k_w_per_m_k": [0.416, 0.512, 0.501], "by_temperature_w_per_m_k": {"100 K": 0.262, "150 K": 0.342, "200 K": 0.401, "250 K": 0.444, "300 K": 0.476, "400 K": 0.518, "500 K": 0.541, "600 K": 0.556}}, "dielectric_response": {"method": "Perturbation theory in r²SCAN+rVV10 by our DFT code, on a shifted 2×2×2 mesh, with the ions' part from the harmonic modes at Γ. One soft mode can dominate that part in a cell.", "known_error": "These weren't themselves checked against measurements. In 356 oxide cells both constants were a median 2% above those of a method in VASP, whose static constant erred by about 25% against measured oxides. That one was 1.6 to 1.8 times too high for five of nine films with much La or Zr, and only 0.4 to 0.6 of the four highest measured constants, those of Nb₂O₅, SrTa₂O₆, LaLuO₃ and a bismuth borate.", "electronic_dielectric_constant": 4.35, "static_dielectric_constant": 21.9, "mean_born_charges_e": {"O": -2.51, "Pb": 3.15, "Ta": 5.82}}, "run_times": ["r²SCAN+rVV10 relaxation, perturbation theory with a field and Allen–Feldman sums in our DFT code (98 atoms): 739 s on 16 vCPUs (AMD EPYC)."]}